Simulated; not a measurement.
{"material": "amorphous Zr₄₇Hf₂₉Y₁₉Ti₅ oxide", "family": "amorphous high-κ oxides", "design": {"base": "Zr", "second": "Hf", "second_percent": 29, "third": "Y", "third_percent": 19, "fourth": "Ti", "fourth_percent": 5, "nitrogen": 0}, "nominal_atomic_percent": {"Hf": 9.98, "O": 65.58, "Ti": 1.72, "Y": 6.54, "Zr": 16.18}, "method": "One cell of this glass, which learned potentials quenched from the melt and DFT then relaxed. One cell's values scatter about the glass's. Springs kept the hot anions from pairing. So fast a quench leaves more disorder than a real glass has, and the composition may really crystallise or unmix. VASP then calculated the cells in r²SCAN+rVV10 at one k-point, without spin. A cell counts as relaxed if no force is over 0.15 eV/Å. A learned potential proposes how the ions follow a strain or a field, and directions in which it slides are pinned. That can leave one cell's modulus a fifth too high. The moduli are Voigt's averages, an upper bound. Neighbours are counted within 1.32 times the cation's usual distance to its three nearest anions, and their means are over the cations. The mean bond length averages each kind of bond's median. The formation energy is from the elements' crystals and molecules, whose runs had their own cutoff and k-meshes, with no correction. The electrons' responses are plain r²SCAN's. The spectrum is of independent electrons on a finer mesh, with the empty bands raised by HSE06's shift. Tauc's line is fitted where α is 30,000 to 200,000 per cm, and no gap is given where it ends well below the cells' lowest transitions. The index is at 633 nm, from ε∞ in a finite field, with that spectrum's dispersion.", "check_against_measurements": {"summary": "Against measurements on dense films and bulk glasses of oxides and oxynitrides, this method's mean error, and its root-mean-square error in a change, were: density 1% low and 5% (45 cases); Young's modulus 18% low and 21% (29 cases); index 1% high and 3% (34 cases); dielectric constant κ 3% low and 37% (76 cases); Tauc gap 13% low and 23% (31 cases, and 1 with no value). Over amorphous materials of all sorts, they were 1% high and 2% for 50 bond lengths, and 1% high and 13% for 53 coordination numbers. No formation energy or thermal conductivity was compared.", "properties": {"density": {"bar": "met", "least_change_taken_as_resolved": "12%"}, "Young's modulus": {"bar": "missed, with an error in a change of 21% (23% among films), against a bar of 11% and 64% for predicting no change", "least_change_taken_as_resolved": "26%"}, "refractive index": {"bar": "missed, with an error in a change of 4.1% among films, against a bar of 3.5% and 19% for predicting no change", "least_change_taken_as_resolved": "7%"}, "dielectric constant κ": {"bar": "missed, with an error in a change of 37% (45% among films), against a bar of 15% and 90% for predicting no change", "least_change_taken_as_resolved": "57%"}, "Tauc gap": {"bar": "missed, with an error in a change of 23%, against a bar of 9% and 39% for predicting no change", "least_change_taken_as_resolved": "26%"}, "mean bond length": {"bar": "missed, with an error in a change of 2.7% among films, against a bar of 2% and 22% for predicting no change", "least_change_taken_as_resolved": "4%"}, "mean coordination number": {"bar": "missed, with an error in a change of 13% (15% among films), against a bar of 10% and 69% for predicting no change", "least_change_taken_as_resolved": "17%"}}}, "known_limit": "In the comparison with measurements, five of nine films with much La or Zr had a calculated κ of 1.6 to 1.8 times the measured one, though two of LaLuO₃ had a third too little. So a rise in κ that comes from adding either may not be real.", "atoms_in_the_cell": {"Hf": 10, "O": 65, "Ti": 2, "Y": 6, "Zr": 16}, "density_g_per_cm3": 6.461, "youngs_modulus_gpa": 119.068, "mean_coordination": 6.382, "mean_bond_length_angstrom": 2.142, "formation_energy_ev_per_atom": -3.676, "static_dielectric_constant": 22.345, "refractive_index": 2.119, "tauc_gap_ev": 4.923, "bulk_modulus_gpa": 117.035, "shear_modulus_gpa": 44.748, "electronic_dielectric_constant": 4.345, "hse06_gap_between_levels_at_gamma_ev": 4.912, "failures": [], "structure_from_the_learned_potential": {"cubic_cell_side_angstrom": 10.817, "positions_angstrom": {"Hf": [[9.152, 0.442, 0.961], [0.863, 9.286, 5.777], [1.341, 10.106, 2.6], [6.907, 7.156, 7.97], [1.169, 3.171, 3.879], [2.341, 4.568, 6.823], [3.31, 1.587, 1.877], [3.761, 9.02, 7.97], [10.135, 3.116, 10.292], [9.046, 3.865, 2.662]], "O": [[3.164, 3.268, 8.222], [10.345, 1.092, 10.265], [7.761, 1.503, 5.839], [2.471, 8.727, 9.551], [9.206, 9.437, 9.674], [2.154, 4.768, 4.716], [6.512, 6.96, 5.899], [8.895, 7.4, 7.284], [2.574, 5.875, 0.686], [7.514, 6.738, 1.252], [4.363, 0.124, 7.097], [0.161, 9.215, 7.772], [2.387, 8.467, 1.702], [7.021, 8.424, 3.554], [1.071, 4.073, 10.49], [10.708, 10.234, 4.051], [10.339, 2.737, 8.196], [7.623, 9.457, 0.799], [2.59, 5.704, 8.558], [7.845, 2.323, 3.428], [6.052, 4.351, 4.397], [8.166, 0.592, 8.384], [8.456, 10.685, 2.872], [5.318, 4.528, 10.68], [4.418, 10.331, 9.494], [2.313, 8.21, 6.827], [9.691, 2.334, 1.443], [10.162, 7.278, 1.931], [4.963, 0.251, 1.022], [5.088, 7.795, 8.644], [5.012, 8.658, 1.838], [5.828, 1.826, 9.303], [8.118, 3.496, 9.82], [10.088, 2.738, 4.298], [5.163, 2.399, 2.438], [1.468, 1.367, 2.892], [10.587, 9.804, 1.262], [1.821, 0.833, 8.52], [3.423, 10.572, 3.103], [10.815, 7.104, 10.281], [8.097, 4.622, 6.523], [9.503, 4.844, 0.645], [10.417, 7.726, 5.194], [7.976, 6.838, 9.648], [4.425, 6.271, 3.304], [0.249, 4.52, 2.689], [7.295, 1.12, 0.619], [3.692, 2.437, 10.812], [5.971, 0.117, 4.277], [1.946, 0.186, 5.799], [4.071, 2.243, 4.768], [0.438, 5.509, 6.856], [1.406, 2.822, 6.086], [7.17, 4.138, 1.674], [2.813, 3.478, 2.554], [4.18, 5.037, 6.072], [8.731, 5.619, 3.95], [4.458, 8.975, 5.124], [2.259, 0.065, 0.701], [10.251, 0.476, 6.471], [1.885, 8.679, 4.096], [8.45, 9.726, 5.448], [6.219, 5.277, 8.197], [6.904, 9.243, 7.54], [5.915, 3.002, 6.643]], "Ti": [[0.672, 1.626, 7.271], [6.036, 4.796, 6.433]], "Y": [[7.848, 2.655, 7.769], [6.679, 10.573, 9.666], [9.328, 8.529, 3.525], [0.927, 7.129, 8.339], [6.728, 6.194, 3.179], [0.682, 10.129, 9.864]], "Zr": [[9.028, 7.886, 0.262], [9.48, 5.981, 5.947], [6.512, 9.04, 5.441], [3.136, 4.56, 10.17], [9.139, 0.929, 4.548], [3.669, 9.436, 0.421], [6.4, 10.211, 2.262], [3.995, 4.397, 3.959], [3.929, 1.496, 8.676], [3.762, 0.28, 5.104], [5.878, 2.621, 0.562], [7.322, 5.203, 10.692], [0.572, 5.819, 1.057], [3.666, 8.138, 3.347], [6.277, 2.245, 4.636], [8.991, 9.807, 7.527]]}}, "structure_relaxed_by_dft": {"cubic_cell_side_angstrom": 10.809, "positions_angstrom": {"Hf": [[9.151, 0.419, 0.929], [0.857, 9.272, 5.775], [1.337, 10.092, 2.594], [6.912, 7.14, 7.948], [1.18, 3.158, 3.859], [2.334, 4.556, 6.816], [3.315, 1.57, 1.859], [3.755, 9.017, 7.935], [10.121, 3.115, 10.301], [9.038, 3.859, 2.66]], "O": [[3.138, 3.245, 8.202], [10.378, 1.1, 10.261], [7.748, 1.512, 5.839], [2.474, 8.706, 9.523], [9.186, 9.494, 9.708], [2.142, 4.767, 4.707], [6.517, 6.967, 5.885], [8.899, 7.373, 7.287], [2.582, 5.871, 0.696], [7.532, 6.741, 1.27], [4.351, 0.129, 7.093], [0.158, 9.204, 7.782], [2.396, 8.46, 1.704], [7.013, 8.432, 3.565], [1.065, 4.081, 10.483], [10.697, 10.231, 4.05], [10.328, 2.744, 8.205], [7.618, 9.439, 0.821], [2.601, 5.69, 8.543], [7.839, 2.327, 3.426], [6.045, 4.355, 4.399], [8.163, 0.605, 8.379], [8.461, 10.69, 2.86], [5.309, 4.529, 10.673], [4.424, 10.305, 9.471], [2.3, 8.194, 6.805], [9.663, 2.33, 1.426], [10.169, 7.268, 1.948], [4.953, 0.251, 1.0], [5.08, 7.781, 8.58], [5.016, 8.665, 1.848], [5.83, 1.819, 9.297], [8.094, 3.479, 9.841], [10.092, 2.731, 4.277], [5.18, 2.352, 2.434], [1.467, 1.359, 2.863], [10.578, 9.779, 1.264], [1.825, 0.81, 8.501], [3.415, 10.561, 3.103], [10.802, 7.115, 10.271], [8.087, 4.623, 6.531], [9.485, 4.854, 0.645], [10.395, 7.722, 5.199], [7.944, 6.864, 9.652], [4.427, 6.276, 3.301], [0.26, 4.5, 2.667], [7.293, 1.106, 0.612], [3.685, 2.431, 10.793], [5.96, 0.123, 4.281], [1.938, 0.182, 5.78], [4.055, 2.255, 4.762], [0.446, 5.493, 6.861], [1.391, 2.818, 6.07], [7.158, 4.139, 1.678], [2.832, 3.468, 2.543], [4.172, 5.039, 6.064], [8.721, 5.594, 3.942], [4.451, 8.977, 5.141], [2.264, 0.045, 0.698], [10.247, 0.483, 6.479], [1.87, 8.675, 4.089], [8.447, 9.733, 5.45], [6.211, 5.264, 8.195], [6.915, 9.231, 7.548], [5.892, 3.005, 6.633]], "Ti": [[0.668, 1.641, 7.277], [6.014, 4.791, 6.431]], "Y": [[7.806, 2.662, 7.788], [6.684, 10.547, 9.65], [9.313, 8.522, 3.524], [0.941, 7.118, 8.339], [6.722, 6.197, 3.185], [0.696, 10.113, 9.864]], "Zr": [[9.028, 7.884, 0.273], [9.489, 5.957, 5.94], [6.504, 9.053, 5.448], [3.141, 4.559, 10.17], [9.132, 0.931, 4.545], [3.679, 9.407, 0.407], [6.397, 10.231, 2.262], [3.985, 4.411, 3.954], [3.909, 1.489, 8.702], [3.755, 0.292, 5.106], [5.899, 2.617, 0.553], [7.316, 5.211, 10.69], [0.575, 5.82, 1.06], [3.663, 8.143, 3.351], [6.268, 2.252, 4.624], [8.993, 9.815, 7.523]]}}, "run_times": ["melt and quench on the learned potential PET-MAD-S 1.6 (with VASP's single points, to correct its pressure), 6 runs (99 to 101 atoms): 4,647 to 5,883 s each on 4 vCPUs (AMD EPYC, Intel Xeon).", "r²SCAN+rVV10 relaxation in VASP, 6 runs (99 to 101 atoms): 387 to 1,672 s each on 16 vCPUs (AMD EPYC).", "r²SCAN response to a field in VASP, 4 runs (99 to 101 atoms): 1,125 to 1,532 s each on 16 vCPUs (AMD EPYC, Intel Xeon).", "r²SCAN+rVV10 force constants in VASP, 4 runs (99 to 101 atoms): 576 to 1,361 s each on 16 vCPUs (AMD EPYC, Intel Xeon).", "r²SCAN+rVV10 elastic constants in VASP, 6 runs (99 to 101 atoms): 805 to 1,313 s each on 16 vCPUs (AMD EPYC, Intel Xeon).", "HSE06 levels in VASP, 4 runs (99 to 101 atoms): 236 to 423 s each on 16 vCPUs (AMD EPYC, Intel Xeon).", "r²SCAN optical spectrum in VASP, 4 runs (99 to 101 atoms): 1,085 to 1,341 s each on 16 vCPUs (AMD EPYC)."]}